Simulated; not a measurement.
{"material": "amorphous CaMgO₂ on GaN", "family": "amorphous insulators on GaN and silicon carbide", "design": {"channel": "GaN", "host": "Ca", "guest": "Mg", "share": 0.5, "nitrogen": 0}, "what": "one cell of amorphous CaMgO₂", "formula": "Ca30Mg30O60", "method": "Quenched from the melt with the learned potential PET-MAD, which also gave the vibrations, and relaxed with its cell in r²SCAN (our DFT code). The gap with vibrations is from one snapshot, so its difference from the gap at rest is noisy. A gap is at Γ. It passes over one filled level for every 20 anions, and up to as many empty ones that are spread over fewer than ten atoms. The optical permittivity is from r²SCAN in VASP.", "check_against_measurements": {"summary": "Barriers for holes were compared with 18 photoemission values from three groups, mostly of simple oxides on GaN. A change of insulator within one group's values was 0.63 eV off, against 1.03 eV for predicting no change, but among the metal oxides alone it was hardly better than predicting no change. Barriers for electrons failed the same check (1.6 eV off, no better than no change), and oxynitrides, the interface's own dipole and the other properties are unchecked.", "properties": {"barrier for holes": {"bar": "missed, with an error in a change of 0.63 eV, where 0.5 was allowed and predicting no change gives 1.03", "least_change_taken_as_resolved": "0.65 eV"}}, "failed": {"barrier for electrons": "an error in a change of 1.63 eV, against a bar of 0.50 and 1.60 for predicting no change"}}, "known_limit": "Against 12 measured cases on GaN and SiC, ten of this method's conduction edges were within about 0.8 eV, as often high as low. MgO's was about 3 eV too low, and that of an oxide of Al and Ti 1.5 eV too high. So a change in the barrier for electrons between insulators was no better than predicting none.", "caveats": ["By our own rule, a cell is partly crystallised if its cations' strongest Bragg peak is over half a perfect crystal's. Glassy ones have 0.15 to 0.4 of it, and some lie between.", "The hybrid's gaps of these glasses can miss those of real films by about 2 eV either way. Silica's is 9.9 eV against a measured 8.9 (Afanas'ev and Stesmans, 2000), and MgO's barriers on GaN are 2.3 eV for holes and 0.1 for electrons, against a measured 1.2 and 2.8 (Supardan and colleagues, 2019)."], "quench_ps": 14.1, "partly_crystallised": false, "density_g_cm3": 2.808, "optical_permittivity_zz": 3.073, "gap_ev": {"r2scan": 3.205, "hse06": 4.151, "dielectric_dependent_pbe0": 5.55, "dielectric_dependent_pbe0_with_vibrations": 5.297}, "cations": {"Ca": {"anions_around": 5.133, "median_bond_angstrom": 2.343}, "Mg": {"anions_around": 4.1, "median_bond_angstrom": 1.982}}, "largest_force_left_ev_angstrom": 0.051, "structure_from_learned_potential": {"lattice_angstrom": [[11.982, 0.0, 0.0], [0.0, 11.982, 0.0], [0.0, 0.0, 11.982]], "sites_fractional": [["Mg", 0.283, 0.2751, 0.861], ["Ca", 0.8711, 0.9297, 0.1952], ["Mg", 0.9997, 0.6221, 0.9981], ["Ca", 0.075, 0.1586, 0.8611], ["Mg", 0.9071, 0.4743, 0.6129], ["O", 0.8916, 0.2277, 0.8622], ["O", 0.2062, 0.5318, 0.7095], ["O", 0.4404, 0.4211, 0.4252], ["Mg", 0.5369, 0.1607, 0.419], ["Ca", 0.1285, 0.3873, 0.0918], ["O", 0.5363, 0.5592, 0.613], ["Ca", 0.5137, 0.201, 0.8523], ["O", 0.6403, 0.5999, 0.3551], ["O", 0.6468, 0.2914, 0.4072], ["Mg", 0.8302, 0.4501, 0.0798], ["Ca", 0.3869, 0.422, 0.0887], ["O", 0.5832, 0.7229, 0.9971], ["Ca", 0.27, 0.2235, 0.3236], ["O", 0.4113, 0.6873, 0.173], ["Mg", 0.1895, 0.829, 0.4645], ["O", 0.2134, 0.7583, 0.3164], ["O", 0.5571, 0.4196, 0.1692], ["O", 0.7655, 0.484, 0.5379], ["Mg", 0.519, 0.3436, 0.3077], ["O", 0.1919, 0.4713, 0.4832], ["O", 0.791, 0.5803, 0.1662], ["Mg", 0.2158, 0.977, 0.9427], ["O", 0.9614, 0.4335, 0.3046], ["Mg", 0.954, 0.2703, 0.2461], ["O", 0.1116, 0.6678, 0.8865], ["O", 0.1281, 0.3496, 0.8573], ["Mg", 0.1444, 0.3768, 0.6852], ["Ca", 0.7575, 0.833, 0.7943], ["O", 0.7072, 0.6577, 0.7548], ["O", 0.985, 0.616, 0.5773], ["O", 0.2142, 0.9948, 0.4896], ["O", 0.0121, 0.3535, 0.5871], ["O", 0.2952, 0.3037, 0.6977], ["Ca", 0.971, 0.6743, 0.7531], ["Mg", 0.738, 0.2873, 0.8549], ["O", 0.388, 0.7236, 0.7935], ["Mg", 0.6544, 0.3266, 0.0786], ["Mg", 0.3775, 0.9838, 0.4857], ["Ca", 0.5879, 0.6046, 0.1738], ["Ca", 0.3543, 0.4492, 0.5933], ["Mg", 0.0595, 0.7764, 0.2715], ["Ca", 0.86, 0.166, 0.051], ["Ca", 0.2647, 0.9268, 0.2188], ["Mg", 0.3771, 0.7474, 0.3206], ["O", 0.0697, 0.1164, 0.6772], ["O", 0.462, 0.1928, 0.2775], ["Mg", 0.1812, 0.5161, 0.8669], ["O", 0.8156, 0.9289, 0.0078], ["Ca", 0.7601, 0.4481, 0.3416], ["O", 0.4276, 0.1349, 0.5312], ["O", 0.7264, 0.9678, 0.6761], ["Ca", 0.2366, 0.6877, 0.0701], ["Ca", 0.8701, 0.0731, 0.7114], ["O", 0.6487, 0.0343, 0.4351], ["O", 0.0554, 0.6693, 0.1415], ["O", 0.4084, 0.9013, 0.3497], ["O", 0.0625, 0.9345, 0.2237], ["Ca", 0.04, 0.0258, 0.3925], ["Ca", 0.0906, 0.9219, 0.6527], ["O", 0.063, 0.2257, 0.3898], ["Ca", 0.5657, 0.048, 0.6502], ["Ca", 0.2708, 0.1234, 0.6482], ["O", 0.2652, 0.3805, 0.2239], ["O", 0.642, 0.2557, 0.7273], ["O", 0.1878, 0.8867, 0.8111], ["Mg", 0.0619, 0.3895, 0.4297], ["Mg", 0.9281, 0.7359, 0.4863], ["O", 0.9742, 0.4658, 0.0138], ["Mg", 0.0076, 0.1973, 0.5491], ["O", 0.4245, 0.9207, 0.6283], ["Ca", 0.6259, 0.3719, 0.5824], ["Ca", 0.756, 0.7476, 0.0627], ["O", 0.8716, 0.6919, 0.9239], ["Mg", 0.7604, 0.9373, 0.5229], ["Mg", 0.9447, 0.5839, 0.2337], ["Mg", 0.0878, 0.0831, 0.137], ["O", 0.9353, 0.8747, 0.753], ["Ca", 0.2894, 0.523, 0.3406], ["O", 0.3027, 0.8686, 0.0338], ["Ca", 0.7793, 0.1572, 0.3868], ["Ca", 0.4083, 0.7368, 0.6057], ["O", 0.272, 0.1099, 0.8536], ["Ca", 0.9929, 0.8675, 0.9273], ["O", 0.2076, 0.7499, 0.6075], ["Ca", 0.5366, 0.632, 0.8343], ["O", 0.5357, 0.0206, 0.8378], ["O", 0.7129, 0.8298, 0.2322], ["O", 0.3996, 0.28, 0.9753], ["O", 0.2538, 0.5127, 0.0068], ["Ca", 0.3879, 0.9132, 0.8098], ["Mg", 0.7868, 0.5582, 0.859], ["O", 0.0291, 0.8579, 0.4727], ["Ca", 0.5746, 0.9433, 0.2818], ["O", 0.7261, 0.4292, 0.9492], ["O", 0.8872, 0.0823, 0.5197], ["O", 0.9163, 0.7124, 0.326], ["O", 0.3874, 0.6509, 0.4433], ["Mg", 0.6985, 0.6276, 0.5925], ["O", 0.7644, 0.7687, 0.5071], ["O", 0.9068, 0.4914, 0.7743], ["Ca", 0.6405, 0.0056, 0.9862], ["O", 0.6634, 0.1956, 0.9814], ["O", 0.2428, 0.1039, 0.183], ["Ca", 0.4096, 0.132, 0.1068], ["Mg", 0.4589, 0.8144, 0.0667], ["Mg", 0.1467, 0.6008, 0.5737], ["O", 0.5103, 0.9677, 0.1094], ["Mg", 0.9641, 0.3793, 0.8749], ["Mg", 0.5178, 0.562, 0.4483], ["Mg", 0.2246, 0.7306, 0.7764], ["Mg", 0.7506, 0.7205, 0.3448], ["O", 0.8871, 0.1045, 0.2439], ["O", 0.7965, 0.316, 0.1671], ["O", 0.0666, 0.0237, 0.9874], ["O", 0.0289, 0.2326, 0.1059]]}, "structure_after_r2scan": {"lattice_angstrom": [[12.295, 0.129, -0.136], [0.129, 11.872, 0.1], [-0.136, 0.1, 11.718]], "sites_fractional": [["Mg", 0.2799, 0.2807, 0.8631], ["Ca", 0.8652, 0.9233, 0.2081], ["Mg", 0.0021, 0.6209, 0.9939], ["Ca", 0.0759, 0.1628, 0.8657], ["Mg", 0.9106, 0.4779, 0.6112], ["O", 0.8905, 0.2278, 0.8619], ["O", 0.21, 0.5288, 0.713], ["O", 0.4416, 0.4156, 0.4274], ["Mg", 0.5372, 0.1628, 0.4271], ["Ca", 0.1206, 0.3859, 0.1123], ["O", 0.5415, 0.5609, 0.6147], ["Ca", 0.5153, 0.2127, 0.8507], ["O", 0.6361, 0.6064, 0.3612], ["O", 0.6442, 0.2936, 0.4078], ["Mg", 0.8317, 0.448, 0.0844], ["Ca", 0.3811, 0.4367, 0.0881], ["O", 0.585, 0.7325, 0.9924], ["Ca", 0.2839, 0.2132, 0.3344], ["O", 0.4122, 0.6772, 0.168], ["Mg", 0.1962, 0.825, 0.4574], ["O", 0.2147, 0.7543, 0.302], ["O", 0.5553, 0.4225, 0.1667], ["O", 0.7706, 0.4868, 0.5347], ["Mg", 0.5162, 0.3405, 0.3038], ["O", 0.1917, 0.4639, 0.4847], ["O", 0.7847, 0.5789, 0.1708], ["Mg", 0.2192, 0.9715, 0.9293], ["O", 0.9722, 0.4375, 0.2911], ["Mg", 0.9507, 0.2651, 0.2467], ["O", 0.1112, 0.6765, 0.883], ["O", 0.1258, 0.3522, 0.8576], ["Mg", 0.1448, 0.3769, 0.6823], ["Ca", 0.7662, 0.8299, 0.7998], ["O", 0.7115, 0.659, 0.7519], ["O", 0.9898, 0.617, 0.5712], ["O", 0.2183, 0.9901, 0.4895], ["O", 0.012, 0.3543, 0.5861], ["O", 0.2897, 0.2963, 0.6954], ["Ca", 0.9732, 0.6804, 0.7491], ["Mg", 0.739, 0.2883, 0.8553], ["O", 0.3917, 0.7063, 0.7983], ["Mg", 0.6553, 0.33, 0.08], ["Mg", 0.3792, 0.9763, 0.4892], ["Ca", 0.5871, 0.6068, 0.1721], ["Ca", 0.3533, 0.4416, 0.5969], ["Mg", 0.0575, 0.7838, 0.2748], ["Ca", 0.8538, 0.1574, 0.0523], ["Ca", 0.2634, 0.9286, 0.2147], ["Mg", 0.3768, 0.742, 0.3151], ["O", 0.073, 0.1128, 0.6796], ["O", 0.4667, 0.1848, 0.2762], ["Mg", 0.1745, 0.5168, 0.8717], ["O", 0.8149, 0.9334, 0.0125], ["Ca", 0.7553, 0.4502, 0.3386], ["O", 0.4234, 0.1291, 0.5308], ["O", 0.7309, 0.9714, 0.6855], ["Ca", 0.2261, 0.6931, 0.0814], ["Ca", 0.8786, 0.0658, 0.7204], ["O", 0.6475, 0.0362, 0.4404], ["O", 0.0421, 0.6854, 0.1365], ["O", 0.4055, 0.8965, 0.3473], ["O", 0.0607, 0.9401, 0.2181], ["Ca", 0.0391, 0.0294, 0.3866], ["Ca", 0.095, 0.9195, 0.6469], ["O", 0.0553, 0.2247, 0.3895], ["Ca", 0.5674, 0.0421, 0.6518], ["Ca", 0.2686, 0.1103, 0.6635], ["O", 0.2747, 0.3708, 0.227], ["O", 0.639, 0.2652, 0.7282], ["O", 0.2225, 0.8975, 0.7844], ["Mg", 0.0618, 0.3884, 0.4269], ["Mg", 0.9293, 0.74, 0.4792], ["O", 0.9708, 0.4669, 0.0186], ["Mg", 0.0046, 0.1963, 0.5515], ["O", 0.4441, 0.9043, 0.6269], ["Ca", 0.631, 0.3794, 0.5813], ["Ca", 0.7544, 0.7485, 0.0656], ["O", 0.8716, 0.6952, 0.9246], ["Mg", 0.761, 0.9419, 0.5286], ["Mg", 0.9392, 0.5929, 0.2294], ["Mg", 0.0915, 0.0815, 0.1283], ["O", 0.9442, 0.8755, 0.757], ["Ca", 0.2885, 0.5156, 0.3415], ["O", 0.3, 0.8628, 0.0309], ["Ca", 0.7745, 0.1584, 0.3863], ["Ca", 0.407, 0.7253, 0.6071], ["O", 0.2668, 0.1191, 0.873], ["Ca", 0.9843, 0.8643, 0.9477], ["O", 0.2111, 0.7438, 0.6027], ["Ca", 0.5487, 0.6238, 0.8298], ["O", 0.5284, 0.0301, 0.8373], ["O", 0.6998, 0.8373, 0.2292], ["O", 0.4021, 0.2993, 0.9684], ["O", 0.2298, 0.5155, 0.0243], ["Ca", 0.4063, 0.8968, 0.8133], ["Mg", 0.7947, 0.5597, 0.8582], ["O", 0.0386, 0.8501, 0.4552], ["Ca", 0.5634, 0.9549, 0.2805], ["O", 0.7291, 0.4326, 0.9485], ["O", 0.8878, 0.0792, 0.5224], ["O", 0.9051, 0.7282, 0.3146], ["O", 0.3818, 0.6436, 0.4419], ["Mg", 0.7001, 0.6312, 0.5865], ["O", 0.7714, 0.7735, 0.5085], ["O", 0.9145, 0.4974, 0.7754], ["Ca", 0.6339, 0.0047, 0.9891], ["O", 0.6659, 0.1969, 0.9833], ["O", 0.2405, 0.1079, 0.1845], ["Ca", 0.3965, 0.1384, 0.096], ["Mg", 0.4548, 0.8115, 0.0653], ["Mg", 0.1476, 0.5982, 0.5724], ["O", 0.4977, 0.9701, 0.1026], ["Mg", 0.9652, 0.3782, 0.8785], ["Mg", 0.5141, 0.5595, 0.4476], ["Mg", 0.2321, 0.7295, 0.7751], ["Mg", 0.7431, 0.7272, 0.3455], ["O", 0.8812, 0.1003, 0.2492], ["O", 0.7939, 0.3159, 0.1765], ["O", 0.0744, 0.0145, 0.9784], ["O", 0.021, 0.228, 0.1016]]}, "run_times": ["r²SCAN and HSE06 on the channel's crystal in our DFT code (4 atoms): 11 s on 16 vCPUs (Intel Xeon).", "melt, quench and vibrations of the glass with PET-MAD, 6 runs (120 atoms): 2,224 to 3,639 s each on 4 vCPUs (AMD EPYC).", "r²SCAN relaxation of the glass in our DFT code, 6 runs (120 atoms): 100 to 439 s each on 16 vCPUs (AMD EPYC, Intel Xeon).", "levels of the glass in our DFT code, once with HSE06 and twice with dielectric-dependent PBE0, 6 runs (120 atoms): 294 to 620 s each on 16 vCPUs (AMD EPYC).", "melt and quench of the insulator on the channel with PET-MAD, 10 runs (305 atoms): 1,133 to 4,837 s each on 16 vCPUs (AMD EPYC, Intel Xeon).", "r²SCAN relaxation of the stack in our DFT code, 10 runs (395 atoms): 416 to 1,172 s each on 16 vCPUs (AMD EPYC, Intel Xeon)."]}